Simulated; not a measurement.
{"formula": "BaCuF5", "space_group": "Immm", "property": "lattice thermal conductivity", "of": {"temperature_K": 300}, "method": {"name": "the phonons' Boltzmann equation with three-phonon, four-phonon and isotope scattering, and wave-like tunnelling between branches, on forces from r²SCAN", "program": "The DFT code, phono3py 4.13 and FourPhonon 1.3, with our own scripts for the force constants", "known_error": "In our test of r²SCAN near 300 K on 7 crystals with such strongly damped phonons, it was typically a factor of 1.4 from the measured value, and mostly too low."}, "notes": ["The crystal is taken as perfectly ordered, and any mixing of its elements on one kind of site, as in a solid solution, would usually lower the conductivity, and greatly if their masses differ widely.", "The conductivity is a mean over directions, for the perfect lattice as it is at 0 K, whether or not that survives to this temperature.", "The force constants were fitted to the forces in 148 randomly displaced supercells, with Born charges found by perturbation theory with r²SCAN.", "The strongest bonds set the cubic forces' share, which says little of a loosely held atom.", "The carriers' medians are weighted by the heat that each mode carries, and that of the free path needn't be the product of the other two. These medians follow whichever modes still carry the heat, so more scattering can raise them.", "The carriers' speed along a direction is only its part that way, and the figures that name no direction are of the mean.", "Branches are counted from the lowest at each wavevector.", "The phonons' mesh has 1,694 wavevectors, and a listed mode's share of the heat is that of all its equivalent wavevectors together. The modes nearest Γ also stand for the longer waves that the mesh misses, so their shares, and those of the lowest frequencies, depend on the mesh. The four-phonon rates are sampled at random, so the lifetime and share of a mode that is scattered mostly that way can be far off.", "Tunnelling between branches is in the conductivity, and is left out of the shares of the heat and of the medians.", "An element's sites are numbered in the order in which the structure lists them.", "Wavevectors q are in the reciprocal axes of the conventional cell."], "caution": "Some of these results are doubtful; see the notes after them.", "structure": {"cell": {"a": 4.66, "b": 5.325, "c": 7.737}, "sites": [["Ba", "2a", 0, 0, 0], ["Cu", "2c", 0.5, 0.5, 0], ["F", "2d", 0.5, 0, 0.5], ["F", "8l", 0, 0.2389, 0.3419]], "relaxed_in": "r²SCAN", "starting_structure": "a calculated one from the Alexandria database"}, "values": {"conductivity_W_per_m_K": 1.3, "conductivity_by_axis_W_per_m_K": {"a": 1.2, "b": 1.8, "c": 0.89}, "isotopically_pure_conductivity_W_per_m_K": 1.3, "conductivity_in_100_nm_grains_W_per_m_K": 1.2, "conductivity_by_axis_within_one_100_nm_grain_W_per_m_K": {"a": 1.1, "b": 1.7, "c": 0.86}, "frequency_below_which_heat_is_carried_in_100_nm_grains_cm-1": {"50%": 66, "90%": 259}, "percent_of_heat_by_the_lowest_three_branches_in_100_nm_grains": 58, "lattice_thermal_diffusivity_mm2_per_s": 0.5, "isochoric_heat_capacity_MJ_per_m3_K": 2.58, "heat_carriers": {"median_free_path_nm": 2.5, "median_speed_km_per_s": 2.0, "median_lifetime_ps": 1.3, "percent_of_heat_capacity_that_carries_half_the_heat": 3.2}, "heat_carriers_along_the_best_direction": {"median_speed_km_per_s": 1.9, "median_lifetime_ps": 1.2, "percent_of_heat_capacity_that_carries_half_the_heat": 1.7}, "heat_carriers_along_the_worst_direction": {"median_speed_km_per_s": 1.3, "median_lifetime_ps": 1.3, "percent_of_heat_capacity_that_carries_half_the_heat": 1.8}, "frequency_below_which_heat_is_carried_cm-1": {"50%": 63, "90%": 252}, "percent_of_heat_by_frequency_cm-1": {"0 to 50": 36, "50 to 100": 32, "100 to 150": 10, "150 to 200": 4, "200 to 250": 7, "250 to 300": 5, "300 to 350": 4, "over 350": 2}, "percent_of_heat_by_branch": {"1": 16, "2": 21, "3": 23, "4": 4, "5": 3, "6": 6, "7 to 21": 25}, "modes_that_carry_the_most_heat": [{"branch": 3, "at": "q = (0, 1/11, 0)", "equivalent_wavevectors": 2, "frequency_cm-1": 30, "speed_km_per_s": 5.1, "lifetime_ps": 12, "percent_of_heat": 2.5}, {"branch": 3, "at": "q = (1/11, 0, 0)", "equivalent_wavevectors": 2, "frequency_cm-1": 27, "speed_km_per_s": 4.0, "lifetime_ps": 14, "percent_of_heat": 2.2}, {"branch": 3, "at": "q = (1/11, 1/11, 1/7)", "equivalent_wavevectors": 8, "frequency_cm-1": 42, "speed_km_per_s": 4.2, "lifetime_ps": 3.8, "percent_of_heat": 1.8}, {"branch": 3, "at": "q = (1/11, 1/11, 0)", "equivalent_wavevectors": 4, "frequency_cm-1": 40, "speed_km_per_s": 4.5, "lifetime_ps": 5.5, "percent_of_heat": 1.8}, {"branch": 3, "at": "q = (1/11, 0, 1/7)", "equivalent_wavevectors": 4, "frequency_cm-1": 32, "speed_km_per_s": 3.5, "lifetime_ps": 6.9, "percent_of_heat": 1.4}, {"branch": 3, "at": "q = (1/11, 2/11, 1/7)", "equivalent_wavevectors": 8, "frequency_cm-1": 64, "speed_km_per_s": 4.2, "lifetime_ps": 3.2, "percent_of_heat": 1.3}, {"branch": 2, "at": "q = (1/11, 1/11, 0)", "equivalent_wavevectors": 4, "frequency_cm-1": 23, "speed_km_per_s": 2.5, "lifetime_ps": 13, "percent_of_heat": 1.3}, {"branch": 2, "at": "q = (1/11, 0, 0)", "equivalent_wavevectors": 2, "frequency_cm-1": 20, "speed_km_per_s": 2.9, "lifetime_ps": 14, "percent_of_heat": 1.2}], "heat_capacity_weighted_anharmonic_linewidth_percent_of_frequency": 7.2, "that_linewidth_without_four_phonon_scattering_percent": 4.7, "cubic_forces_at_classical_thermal_displacements_percent_of_harmonic": 18, "four_phonon_percent_of_heat_carrying_phonons_scattering": 24, "tunnelling_percent_of_conductivity": 19}, "ground_state": {"method": "r²SCAN", "program": "dft", "energy_above_hull_meV_per_atom": 73, "magnetic_order": "none"}, "notes_on_the_results": {"notes": ["The conductivity would be 38% higher without four-phonon scattering, and 1% lower in the relaxation-time approximation.", "Our own correction for the longest sound waves, which phono3py's mesh samples poorly, gives 6% of the conductivity.", "The grains' walls are taken to scatter every phonon. The conductivity in grains includes 0.25 W/(m K) of tunnelling, which was calculated again with the walls' scattering added to the modes' widths. The values by axis within one grain include tunnelling.", "Tunnelling isn't calculated again for the mean values without four-phonon scattering and with one isotope of each element, but is held at 0.25 W/(m K).", "By the fitted force constants, the lowest optical mode at Γ is 72 cm⁻¹, with 100% of its kinetic energy on F (100% on F2); and the lowest mode of the waves that double the cell, at the zone-boundary point q = (0, 0, 1), is 30 cm⁻¹, moving the atoms mostly along b, with 38% of its kinetic energy on F (33% on F2), 34% on Ba and 28% on Cu. Under 40 cm⁻¹ the fit can be off by tens of cm⁻¹, and can hide a weak instability. A mode can be low because its atoms are heavy, so these shares needn't show which atom is held most loosely.", "At 300 K its phonons are strongly damped. Heat then also shifts their frequencies, which is left out, and can change the value by a third or more.", "A separate calculation of its harmonic spectrum, by frozen waves, found no imaginary mode at its own wavevectors.", "The remaining notes are on the crystal's structure and ground state.", "Another structure of this formula, one built by analogy with a form of CuMgF₅, in space group P-1, lies 49 meV per atom below the crystal.", "In r²SCAN, a gap as narrow as this crystal's is often half the real one, or less."]}, "run_times": {"this_property": ["Drawing of randomly displaced supercells: 1 s on 4 vCPUs (Intel Xeon).", "r²SCAN single point, 150 runs: from 7 s (21 atoms, 60 k-points) to 37 s (35 atoms, 80 k-points) on 16 vCPUs (AMD EPYC), summing to 36 min.", "r²SCAN single point, 2 runs (21 atoms, 50 k-points): 20 to 23 s each on 4 vCPUs (AMD EPYC).", "r²SCAN DFPT permittivity and Born charges with their ground state (7 atoms, 384 k-points, further k-points of its own for the field's response): 26 s on 16 vCPUs (AMD EPYC).", "phono3py and FourPhonon, phonon Boltzmann transport with three-phonon scattering and randomly sampled four-phonon processes, after a fit of force constants to given forces (7 atoms, 1,694 three-phonon q-points): 4.4 min on 16 vCPUs (AMD EPYC).", "Together these used 11 vCPU-hours."]}}